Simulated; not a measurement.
{"formula": "Ta5As4", "space_group": "I4/m", "property": "core-level binding energy in X-ray photoemission", "of": {"line": "As 3d5/2"}, "method": {"name": "HSE06 without the valence electrons' spin–orbit coupling, with a core electron lifted to the Fermi level on one atom in a supercell of 27 atoms, and the valence electrons relaxed (ΔSCF)", "program": "dft", "known_error": "In our tests without moments, this calculation in HSE06 put 15 measured lines of elements past Ti too low by 0.4 to 2.8 eV, so only differences between one element's crystals should be set against measurements."}, "notes": ["The energies are the calculation's own, with no measured line to set their scale. In the supercell, the DFT code's search for a lower state of the electrons was off. Satellites, vibrations and surfaces are left out."], "values": {"binding_energy_from_the_fermi_level_eV": 40.46, "counted_from": "the Fermi level"}, "structure": {"cell": {"a": 9.837, "c": 3.446}, "sites": [["Ta", "2a", 0, 0, 0], ["Ta", "8h", 0.3054, 0.3686, 0], ["As", "8h", 0.0526, 0.2826, 0]], "relaxed_in": "r²SCAN", "starting_structure": "a measured one from the Crystallography Open Database"}, "ground_state": {"method": "r²SCAN", "program": "dft", "energy_above_hull_meV_per_atom": 0, "magnetic_order": "none"}, "notes_on_the_results": {"notes": ["The same calculation in plain r²SCAN gives 41.34 eV. Part of that difference is the core's own, and alike in all of the element's crystals."]}, "run_times": {"this_property": ["HSE06 single point (9 atoms, 192 k-points): 77 s on 16 vCPUs (AMD EPYC).", "HSE06 ΔSCF core-level binding energy from a ground state and a spin-polarised core-hole run (27 atoms, 4×4×4 k-mesh): 26 min on 32 vCPUs (AMD EPYC).", "r²SCAN single point (9 atoms, 192 k-points): 8 s on 4 vCPUs (AMD EPYC).", "r²SCAN ΔSCF core-level binding energy from a ground state and a spin-polarised core-hole run (27 atoms, 4×4×4 k-mesh): 89 s on 16 vCPUs (AMD EPYC).", "Together these used 15 vCPU-hours."]}}